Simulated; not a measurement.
{"material": "amorphous As₂₃Se₆₆Te₁₁", "family": "selector and phase-change alloys", "design": {"base": "Se", "second": "As", "second_percent": 23, "third": "Te", "third_percent": 11, "fourth": null, "fourth_percent": 0}, "nominal_atomic_percent": {"As": 23.0, "Se": 66.0, "Te": 11.0}, "method": "A learned potential (a NEP) cooled 6 melts of about 100 atoms (starting temperature 1200 K) at 0.7 K/ps, under 0.3 GPa, and another, PET-MAD, annealed them. r²SCAN+rVV10 then relaxed each glass's atoms and volume at 0 K. The melts were cooled under a load, which was chosen to bring six trial glasses near their measured densities. So fast a quench leaves more disorder than a real glass has, and the composition may really crystallise or unmix. VASP then calculated the cells in r²SCAN+rVV10 at one k-point, without spin. A cell counts as relaxed if no force is over 0.15 eV/Å. A learned potential proposes how the ions follow a strain or a field, and directions in which it slides are pinned. That can leave one cell's modulus a fifth too high. The moduli are Voigt's averages, an upper bound. Neighbours are counted within 0.4 Å of the sum of their covalent radii but not across four-membered rings, and their means are over the atoms. The mean bond length averages each kind of bond's median. The formation energy is from the elements' crystals and molecules, whose runs had their own cutoff and k-meshes, with no correction. The electrons' responses are plain r²SCAN's. The spectrum is of independent electrons on a finer mesh, with the empty bands raised by HSE06's shift. Tauc's line is fitted where α is 100,000 to 400,000 per cm. The index is at 1550 nm, from that spectrum alone. The index leaves out the defects' absorption, below the Tauc gap or under 0.25 eV in r²SCAN. A nearly gapless cell's index can be a fifth from the others'.", "check_against_measurements": {"summary": "Against measurements on chalcogenide films and glasses, this method's mean error, and its root-mean-square error in a change, were: density 3% low and 4% (32 cases, and 1 with no value); Young's modulus 14% low and 20% (32 cases); index 7% high and 11% (18 cases); dielectric constant κ 4% high and 24% (8 cases, and 2 with no value); Tauc gap 22% low and 29% (27 cases). Over amorphous materials of all sorts, they were 1% high and 2% for 50 bond lengths, and 1% high and 13% for 53 coordination numbers. Between like materials the Tauc gap did no better than predicting no change. There were too few cases to judge dielectric constant κ. No formation energy or thermal conductivity was compared.", "properties": {"density": {"bar": "met", "least_change_taken_as_resolved": "10%"}, "Young's modulus": {"bar": "missed, with an error in a change of 20%, against a bar of 13% and 44% for predicting no change", "least_change_taken_as_resolved": "22%"}, "refractive index": {"bar": "missed, with an error in a change of 11%, against a bar of 3.5% and 22% for predicting no change", "least_change_taken_as_resolved": "13%"}, "mean bond length": {"bar": "missed, with an error in a change of 2.7% among films, against a bar of 2% and 22% for predicting no change", "least_change_taken_as_resolved": "4%"}, "mean coordination number": {"bar": "missed, with an error in a change of 13% (15% among films), against a bar of 10% and 69% for predicting no change", "least_change_taken_as_resolved": "17%"}}, "failed": {"Tauc gap, between like materials": "an error in a change of 29%, against a bar of 9% and 24% for predicting no change"}}, "remarks": ["Tauc's line is fitted to the cells' mean r²SCAN spectrum of independent electrons, raised by that much, where α is 100,000 to 400,000 cm⁻¹."], "density_g_per_cm3": {"mean": 4.532, "standard_error": 0.044, "cells": 6}, "youngs_modulus_gpa": {"mean": 14.738, "standard_error": 1.201, "cells": 6}, "refractive_index": {"mean": 2.944, "standard_error": 0.04, "cells": 4}, "static_dielectric_constant": {"mean": 11.408, "standard_error": 0.936, "cells": 2}, "tauc_gap_ev": {"mean": 1.332, "standard_error": 0.042, "cells": 4}, "mean_coordination": {"mean": 2.27, "standard_error": 0.013, "cells": 6}, "mean_bond_length_angstrom": {"mean": 2.453, "standard_error": 0.004, "cells": 6}, "formation_energy_ev_per_atom": {"mean": 0.023, "standard_error": 0.003, "cells": 6}, "reuss_lower_bound_on_youngs_modulus_gpa": 12.694, "neighbours": {"As": {"Se": {"number": 2.942, "median_distance_angstrom": 2.427}, "Te": {"number": 0.065, "median_distance_angstrom": 2.677}}, "Se": {"As": {"number": 1.025, "median_distance_angstrom": 2.427}, "Se": {"number": 0.652, "median_distance_angstrom": 2.361}, "Te": {"number": 0.326, "median_distance_angstrom": 2.587}}, "Te": {"As": {"number": 0.136, "median_distance_angstrom": 2.677}, "Se": {"number": 1.955, "median_distance_angstrom": 2.587}, "Te": {"number": 0.242, "median_distance_angstrom": 2.794}}}, "spectrum": {"note": "Near and below the gap it includes the defect states that so fast a quench leaves.", "photon_energy_ev": [0.3, 0.8, 1.3, 1.8, 2.3, 2.8, 3.3, 3.8, 4.3], "epsilon_2": [0.0, 0.025, 0.371, 2.167, 5.571, 8.245, 9.598, 9.852, 9.416]}, "notes_on_the_results": {"remarks": ["Cell 1 gave no ions' response. The learned potential, which proposes the ions' moves, kept sliding into other minima.", "Cell 3 gave no response to a field. Its Born charges missed their sum rule by over 0.1 e an atom, as a stalled run's can, and it is left out.", "HSE06's highest filled and lowest empty levels at Γ, which may be a defect's, lie 0.73, 1.46, 1.35, 1.49 eV apart in the cells. It puts the six levels on each side of the gap 0.49 eV further apart, on average, than r²SCAN does.", "The cells' own indices are 2.960, 2.846, 3.039, 2.927, and those cells' mean density is 4.490 g/cm³."]}, "run_times": ["melt and quench on a learned NEP in LAMMPS, and an anneal on PET-MAD-S 1.6, 6 runs (97 to 103 atoms): 967 to 1,170 s each on 4 vCPUs (AMD EPYC).", "r²SCAN+rVV10 relaxation in VASP, 6 runs (97 to 103 atoms): 521 to 3,585 s each on 16 vCPUs (AMD EPYC, Intel Xeon).", "r²SCAN response to a field in VASP, 4 runs (97 to 103 atoms): 1,386 to 2,740 s each on 16 vCPUs (AMD EPYC, Intel Xeon).", "r²SCAN+rVV10 force constants in VASP, with no result: 264 s on 16 vCPUs (AMD EPYC).", "r²SCAN+rVV10 elastic constants in VASP, 6 runs (97 to 103 atoms): 690 to 1,752 s each on 16 vCPUs (AMD EPYC, Intel Xeon).", "HSE06 levels in VASP, 4 runs (97 to 103 atoms): 193 to 280 s each on 16 vCPUs (AMD EPYC, Intel Xeon).", "r²SCAN optical spectrum in VASP, 4 runs (97 to 103 atoms): 451 to 831 s each on 16 vCPUs (AMD EPYC, Intel Xeon).", "r²SCAN+rVV10 force constants in VASP, 2 runs (103 atoms): 629 to 776 s each on 16 vCPUs (AMD EPYC)."]}